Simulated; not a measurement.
{"formula": "ScHfNi10", "space_group": "Pmmm", "property": "electric field gradients and quadrupole couplings", "method": {"name": "r²SCAN", "program": "our DFT code", "known_error": "In our tests on 74 crystals, none a known magnet or with a U, 83 quadrupole couplings lay typically 10% from the measured ones, but small ones can be far off, and in four salts with nearly degenerate d orbitals Fe's Mössbauer splittings were mostly 1.6 to 3 times too large."}, "notes": ["The gradients are for atoms at rest. Vzz is the tensor's principal value of largest size. A coupling is the size of eQVzz/h, for the isotope's tabulated quadrupole moment Q (Stone, IAEA, INDC(NDS)-0833, 2021). A site's number counts its element's sites in the structure's order.", "Spin–orbit coupling is left out, which can move the gradients at and beside Hf. In our tests it moved some heavy elements' by next to nothing, and Bi's in Bi₂Se₃ by over half.", "The gradients are those of the magnetic state, whose order, uneven filling of the orbitals or slight distortion can give a site a gradient or an asymmetry that the structure's symmetry forbids. Where it makes a site's atoms differ, the largest is given. An NQR line leaves out the hyperfine field of that order, which would split it."], "caution": "Some of these results are doubtful; see the notes after them.", "structure": {"cell": {"a": 3.913, "b": 4.691, "c": 8.122}, "sites": [["Sc", "1a", 0, 0, 0], ["Hf", "1g", 0, 0.5, 0.5], ["Ni", "1d", 0.5, 0, 0.5], ["Ni", "1f", 0.5, 0.5, 0], ["Ni", "2q", 0, 0, 0.3342], ["Ni", "2r", 0, 0.5, 0.1677], ["Ni", "4v", 0.5, 0.2525, 0.2529]], "relaxed_in": "r²SCAN", "starting_structure": "a calculated one from the Alexandria database"}, "values": {"sites": {"Sc": {"Vzz_1e21_V_per_m2": 4.12, "asymmetry": 0.04, "Vzz_axis": "along a", "isotope": "45Sc", "quadrupole_coupling_size_MHz": 21.9, "highest_NQR_line_MHz": 4.7}, "Hf": {"Vzz_1e21_V_per_m2": 25.2, "asymmetry": 0.05, "isotope": "177Hf", "quadrupole_coupling_size_MHz": 2056, "highest_NQR_line_MHz": 440}, "Ni1": {"Vzz_1e21_V_per_m2": -1.51, "asymmetry": 0.84, "isotope": "61Ni", "quadrupole_coupling_size_MHz": 5.92, "highest_NQR_line_MHz": 3.29}, "Ni2": {"Vzz_1e21_V_per_m2": -1.59, "asymmetry": 0.58, "isotope": "61Ni", "quadrupole_coupling_size_MHz": 6.24, "highest_NQR_line_MHz": 3.29}, "Ni3": {"Vzz_1e21_V_per_m2": 0.77, "asymmetry": 0.26, "isotope": "61Ni", "quadrupole_coupling_size_MHz": 3.03, "highest_NQR_line_MHz": 1.53}, "Ni4": {"Vzz_1e21_V_per_m2": 0.69, "asymmetry": 0.31, "isotope": "61Ni", "quadrupole_coupling_size_MHz": 2.71, "highest_NQR_line_MHz": 1.38}, "Ni5": {"Vzz_1e21_V_per_m2": -1.54, "asymmetry": 0.74, "isotope": "61Ni", "quadrupole_coupling_size_MHz": 6.02, "highest_NQR_line_MHz": 3.27}}}, "ground_state": {"method": "r²SCAN", "program": "our DFT code", "energy_above_hull_meV_per_atom": 40, "magnetic_order": "ferromagnetic"}, "notes_on_the_results": {"notes": ["The gradient at Ni1, Ni2, Ni3, Ni4 and Ni5 is less sure than the known error says. In our repeats of gradients over 0.3 × 10²¹ V/m² that passed our other checks, our DFT code's and VASP's sizes differed by over a quarter at 17 of 48 sites of Ni and 12 of 44 of Ir, against 4% of all others.", "At Hf, Ni1, Ni2, Ni3, Ni4 and Ni5, a coarser mesh of k-points may change the gradient by up to a quarter, or by 0.04 × 10²¹ V/m² where it is small.", "Where the asymmetry is near 1, Vzz's sign and axis say little.", "The remaining notes are on the crystal's structure and ground state.", "DFT often gives a metal weak moments that the real one lacks, so this one's may not be real."]}, "run_times": {"this_property": ["Our DFT code, r²SCAN single point with electric field gradients, 2 runs (12 atoms, spin-polarised): 46 s (600 k-points) and 89 s (1,200 k-points) on 16 vCPUs (AMD EPYC)."]}}